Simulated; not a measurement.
{"formula": "SrSi6", "space_group": "Cmcm", "property": "Seebeck coefficient against doping and temperature", "of": {"carriers": "holes"}, "method": {"name": "Boltzmann equation at a constant relaxation time, on r²SCAN's bands with spin–orbit coupling", "program": "The DFT code and BoltzTraP2 26.3.1", "known_error": "In our tests on six undoped semimetals at 300 K, it had the wrong sign in four, and missed the measured coefficients by 9 to 177 μV/K. In later tests with the DFT code on ScAs and WSi₂, whose bands overlap by over 1 eV, it had the right signs, and missed their small coefficients by up to 7 μV/K. Our only test on a doped crystal whose bands overlap by over 0.1 eV in r²SCAN was Cu₃SbSe₄, which is really a semiconductor, and there it missed measured coefficients by up to 340 μV/K."}, "notes": ["Each mass is that of one parabolic band with as many holes and the same conductivity or Seebeck coefficient. Those are of the holes alone, and count the undoped crystal's own among them. The Seebeck mass is null where no such band was found.", "The values without an axis are for grains of all orientations side by side.", "While one sign of carrier conducts, the coefficient depends on how the relaxation time changes with energy, and not on its length. The second set of values has scattering in proportion to the density of states, which in doped crystals missed measurements by more, nearly always falling short, and sometimes had the wrong sign. Among undoped semimetals it had the measured sign in CoSi, NbP, NbAs, TaAs and ScAs, but on r²SCAN's bands not in Fe₂VAl.", "Doping only moves the Fermi level in the static crystal's bands, which is crude at 10²¹ per cm³. Phonon drag and polarons are left out, and whether the crystal can be so doped or so heated isn't calculated."], "caution": "Some of these results are doubtful; see the notes after them.", "structure": {"cell": {"a": 4.471, "b": 10.272, "c": 11.758}, "sites": [["Sr", "4c", 0, 0.227, 0.25], ["Si", "8f", 0, 0.0581, 0.6479], ["Si", "8f", 0, 0.2533, 0.5383], ["Si", "8f", 0, 0.4774, 0.5998]], "relaxed_in": "r²SCAN", "starting_structure": "a calculated one from the Materials Project"}, "values": {"seebeck_coefficient_microvolt_per_K": null}, "ground_state": {"method": "r²SCAN", "program": "dft", "energy_above_hull_meV_per_atom": 105, "magnetic_order": "none"}, "notes_on_the_results": {"notes": ["The interpolation misses further points by about 13 meV, which is more than our check allows. So the figures are only a guide, and aren't counted as this crystal's values.", "The undoped crystal's own electrons and holes change the coefficient by 10 μV/K or more up to 10²¹ per cm³ at 300 K, up to 10²¹ at 600 K and up to 10²¹ at 900 K, and the second set's often at heavier doping and lower temperature too. Those values, of which some even have their sign reversed, hang on the overlap, and on giving electrons and holes the same relaxation time. r²SCAN can close a real gap.", "The bands have an overlap of 2.62 eV, against an overlap of 2.44 eV without spin–orbit coupling. A narrow gap or an overlap can change much with the method, and these results with it.", "Within 0.3 eV of their top, the valence bands have maxima at a point near k = (0.36, 0.01, 0.28) (4 valleys). Here k is in the reciprocal axes of the conventional cell. Valleys with a barrier of under 15 meV between them count as one.", "BoltzTraP2 interpolated the bands from 769 k-points that symmetry leaves distinct, and misses further points in and around the overlap by about 13 meV.", "If the real crystal has a gap, even HSE06 may leave it too narrow or closed, since the structure was relaxed without one, which can move the bonds that set it.", "The undoped values hang on the overlap, and the coefficient above all on the assumption that electrons and holes have the same relaxation time. At 600 and 900 K the two sets disagree even in its sign, so the bands alone don't settle it.", "No doping that was calculated gives the coefficient the carriers' own sign, so they have no power factor."]}, "run_times": {"this_property": ["r²SCAN+SOC single point with band energies, 4 runs (14 atoms, 192 k-points): from 20 s (bands at 40 k-points) to 47 s (bands at 258 k-points) on 16 vCPUs (AMD EPYC), summing to 2.6 min.", "BoltzTraP2, band interpolation and Boltzmann transport (14 atoms, 22 bands, 769 irreducible k-points): 27 s on 4 vCPUs (Intel Xeon).", "BoltzTraP2, band interpolation and search for valleys (14 atoms, 22 bands, 769 irreducible k-points): 18 s on 4 vCPUs (Intel Xeon).", "Together these used 45 vCPU-minutes."]}}